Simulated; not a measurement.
{"formula": "Zr3CoNiPdAl3", "space_group": "P-6", "property": "surface energy and work function", "of": {"face": "(1 1 -2 1)", "terminations": ["CoPd, with Zr at 0.15 Å beneath it as cut", "NiAl, with Zr at 0.47 Å beneath it as cut"]}, "method": {"name": "r²SCAN on a slab", "program": "dft", "known_error": "In our r²SCAN tests on four faces of Fe and Ni, work functions were 0.25 to 1.0 eV too low, and Fe's mean surface energy matched measurement; other magnets' are untested."}, "notes": ["The slab was started in the crystal's magnetic order, and no other was tried at the face.", "The surface stress is rough: in our test on one face of a metal, it went from 0.8 to 1.9 N/m with the mesh and the thickness.", "The moments are sizes, for each element's outermost atoms, however deep those lie. Each is within a sphere whose radius is about 0.4 of its atom's shortest bond, so a change in that bond at the face changes the value by that alone.", "The slab's two sides differ, so its energy and stress are their means, and any pair of numbers is in the order of the terminations.", "The slab is bare and stoichiometric. A learned potential (PET-OMat) chose its cut and starting positions, from which r²SCAN relaxed it, with its middle held. A reconstruction may have been missed, and no other thickness was tried.", "The remaining notes are on the crystal's structure and ground state.", "r²SCAN can give a metal moments that are too large, or that the real one lacks, and can choose the wrong order."], "caution": "Some of these results are doubtful; see the notes after them.", "values": {"mean_surface_energy_J_per_m2": 1.9, "work_function_eV": [4.04, 4.28], "mean_tensile_surface_stress_averaged_over_directions_N_per_m": 1.7, "outer_atoms_move_out_from_slab_middle_A": [{"Pd": -0.05, "Co": -0.25}, {"Ni": -0.33, "Al": -0.19}], "moment_within_spheres_of_topmost_atoms_μB": [{"Co": 0.45}, {"Co": 0.29}], "their_moment_within_spheres_in_the_crystal_μB": [{"Co": 0.7}, {"Co": 0.71}]}, "structure": {"cell": {"a": 7.071, "c": 3.405}, "sites": [["Zr", "3j", 0.3138, 0.0627, 0], ["Co", "1b", 0, 0, 0.5], ["Ni", "1c", "1/3", "2/3", 0], ["Pd", "1f", "2/3", "1/3", 0.5], ["Al", "3k", 0.0846, 0.6632, 0.5]], "relaxed_in": "r²SCAN", "starting_structure": "a calculated one from the Open Quantum Materials Database", "slab": {"atoms": 72, "thickness_A": 19.6, "surface_cell": {"a": 7.85, "b": 7.85, "gamma": 77.4}}}, "ground_state": {"method": "r²SCAN", "program": "dft", "energy_above_hull_meV_per_atom": 0, "magnetic_order": "antiferromagnetic"}, "notes_on_the_results": {"notes": ["Those differ slightly, which adds to the error of any difference between the runs, and can by itself fail a check.", "The cut breaks 15.0 Zr–Al (2.99 to 3.07 Å), 8.3 Zr–Zr (3.40 to 3.52 Å), 5.0 Ni–Al (2.44 Å), 5.0 Zr–Co (2.66 Å), 5.0 Zr–Pd (2.83 Å), 1.7 Co–Al (2.73 Å), 1.7 Pd–Al (2.70 Å) and 1.7 Zr–Ni (2.86 Å) bonds per nm², for the two new faces together.", "Another cut of this face gives 1.9 J/m², as the mean of its two sides.", "The remaining notes are on the crystal's structure and ground state.", "In its magnetic order, a distortion shifts atoms by up to 0.02 Å, which is averaged out in the structure that is given."]}, "run_times": {"this_property": ["The learned potential PET-OMat, first guess at the structure, which DFT may not use (36 atoms): 12 s on 4 vCPUs (AMD EPYC).", "The learned potential PET-OMat, screening and relaxations of candidate slabs, 5 runs: from 10 s (at most 96 atoms) to 2.6 min (at most 96 atoms, 5 faces) on 16 vCPUs (AMD EPYC), summing to 7.7 min.", "r²SCAN relaxation in a fixed cell (72 atoms, 25 k-points, spin-polarised, cell with vacuum, 10 steps): 5.9 h on 16 vCPUs (Intel Xeon).", "r²SCAN single point, 8 runs (spin-polarised): from 4.2 min (36 atoms, 7×7×7 k-mesh) to 30 min (72 atoms, 35 k-points, cell with vacuum) on 16 vCPUs, summing to 1.9 h.", "r²SCAN relaxation in a fixed cell, 3 runs (72 atoms, spin-polarised, cell with vacuum): from 8.8 min (15 k-points, 5 steps) to 55 min (25 k-points, 11 steps) on 16 vCPUs, summing to 75 min.", "r²SCAN relaxation in a fixed cell (108 atoms, 9 k-points, spin-polarised, cell with vacuum, 6 steps): 21 min on 32 vCPUs (Intel Xeon).", "Together these used 159 vCPU-hours.", "These runs were for 5 cuts of its faces together."]}}